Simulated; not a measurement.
{"formula": "AlNbCl8", "space_group": "Cmcm", "property": "band gap under pressure", "method": {"name": "r²SCAN+rVV10, from cells of slightly less and more volume with the shape and atoms relaxed, at 0 K", "program": "dft", "known_error": "In our tests of r²SCAN on nine mostly stiff crystals without moments, the gap's dE/d ln V was on average 1.0 eV from the measured one and its dE/dP 7 meV per GPa, though a soft crystal's error per GPa can be many times that."}, "notes": ["Its molecules, chains or layers are only weakly bound to one another, so the modulus, and any slope per GPa, is rough.", "The remaining notes are on the crystal's structure and ground state.", "In a crystal of molecules, the gap in r²SCAN+rVV10 was typically 35 to 45% narrower than by G₀W₀ in our tests."], "caution": "Some of these results are doubtful; see the notes after them.", "structure": {"cell": {"a": 7.674, "b": 17.069, "c": 8.124}, "sites": [["Al", "4c", 0, 0.1853, 0.25], ["Nb", "4c", 0, 0.3922, 0.25], ["Cl", "8f", 0, 0.119, 0.0326], ["Cl", "8f", 0, 0.3699, 0.5303], ["Cl", "8g", 0.216, 0.2708, 0.25], ["Cl", "8g", 0.2266, 0.4748, 0.25]], "relaxed_in": "r²SCAN+rVV10", "starting_structure": "a calculated one from the Materials Project"}, "values": {"gap_slope_with_pressure_meV_per_GPa": -40.0, "gap_slope_with_log_volume_eV": 0.43, "least_direct_gap_slope_with_log_volume_eV": 0.75, "hydrostatic_bulk_modulus_GPa": 10.8}, "ground_state": {"method": "r²SCAN+rVV10", "program": "dft", "energy_above_hull_meV_per_atom": 20, "band_gap_eV": 2.37, "magnetic_order": "none"}, "notes_on_the_results": {"notes": ["With 2% less and more volume (steps of 0.02 in ln V), and the shape and atoms relaxed, the pressure changes by +0.24 and −0.20 GPa, which is a bulk modulus of 10.8 GPa. Each 1% of volume changes a by 0.52%, b by 0.21% and c by 0.28%.", "The r²SCAN+rVV10 gap changes by −9 meV when squeezed and by +8 meV when stretched, so dE/d ln V is 0.43 eV and dE/dP is −40.0 meV per GPa.", "The least direct gap changes by −16 meV when squeezed and by +14 meV when stretched, so its dE/d ln V is 0.75 eV and its dE/dP is −69.4 meV per GPa.", "Its elastic constants didn't settle whether the structure is mechanically stable, and these results are for it with its symmetry kept.", "A slope of under 1 eV in the volume is within the method's error, so even its sign is unsure."]}, "run_times": {"this_property": ["r²SCAN+rVV10 relaxation in a fixed cell, 6 runs (20 atoms, 90 k-points): from 14 s (4 steps) to 36 s (5 steps) on 16 vCPUs, summing to 2.1 min.", "r²SCAN+rVV10 single point with band energies, 3 runs (20 atoms, 3×3×3 k-mesh, bands at 27 k-points): 6 to 15 s each on 16 vCPUs, summing to 31 s.", "Together these used 42 vCPU-minutes."]}}